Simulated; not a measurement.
{"material": "amorphous La₀.₈Sm₀.₂O₁.₅ on 4H-SiC", "family": "amorphous insulators on GaN and silicon carbide", "design": {"channel": "4H-SiC", "host": "La", "guest": "Sm", "share": 0.2, "nitrogen": 0}, "what": "one periodic stack of amorphous La₀.₈Sm₀.₂O₁.₅ and 4H-SiC(0001), with two interfaces", "formula": "La27Sm7C120H24O63Si120", "method": "Quenched from the melt with the learned potential PET-MAD, and partly relaxed in r²SCAN (our DFT code) with the channel's inner planes held. The barriers use this stack's line-up, HSE06 edges for the channel, and dielectric-dependent PBE0 edges for the vibrating glass. The channel is two mirrored halves, whose backs are capped with hydrogen and face each other across a gap.", "check_against_measurements": {"summary": "Barriers for holes were compared with 18 photoemission values from three groups, mostly of simple oxides on GaN. A change of insulator within one group's values was 0.63 eV off, against 1.03 eV for predicting no change, but among the metal oxides alone it was hardly better than predicting no change. Barriers for electrons failed the same check (1.6 eV off, no better than no change), and oxynitrides, the interface's own dipole and the other properties are unchecked.", "properties": {"barrier for holes": {"bar": "missed, with an error in a change of 0.63 eV, where 0.5 was allowed and predicting no change gives 1.03", "least_change_taken_as_resolved": "0.65 eV"}}, "failed": {"barrier for electrons": "an error in a change of 1.63 eV, against a bar of 0.50 and 1.60 for predicting no change"}}, "known_limit": "Against 12 measured cases on GaN and SiC, ten of this method's conduction edges were within about 0.8 eV, as often high as low. MgO's was about 3 eV too low, and that of an oxide of Al and Ti 1.5 eV too high. So a change in the barrier for electrons between insulators was no better than predicting none. Where our DFT code holds a lanthanide's 4f shell in the core, it uses pslibrary's PAW files with an added f projector. That projector was set by agreement with VASP, so a repeat in VASP isn't wholly independent.", "caveats": ["The learned potential treated Sm as Y. DFT has Sm with its 4f shell in the core, so the edges leave out any 4f levels.", "By our own rule, a cell is partly crystallised if its cations' strongest Bragg peak is over half a perfect crystal's. Glassy ones have 0.15 to 0.4 of it, and some lie between.", "The hybrid's gaps of these glasses can miss those of real films by about 2 eV either way. Silica's is 9.9 eV against a measured 8.9 (Afanas'ev and Stesmans, 2000), and MgO's barriers on GaN are 2.3 eV for holes and 0.1 for electrons, against a measured 1.2 and 2.8 (Supardan and colleagues, 2019)."], "caution": "Some of these results are doubtful; see the notes after them.", "quench_ps": 13.8, "partly_crystallised": false, "strongest_bragg_peak_of_the_cations": 0.415, "barriers_ev": {"electrons": 0.64, "holes": 1.49}, "r2scan_gap_at_one_k_point_ev": 1.802, "largest_force_left_ev_angstrom": 0.206, "structure_from_learned_potential": {"lattice_angstrom": [[9.228, 5.328, 0.0], [-9.228, 5.328, 0.0], [0.0, 0.0, 46.403]], "sites_fractional": [["Si", 0.9994, 0.5019, 0.5897], ["Si", 0.1672, 0.8349, 0.5926], ["Si", 0.9973, 0.0025, 0.5934], ["Si", 0.163, 0.3356, 0.5916], ["Si", 0.3324, 0.6676, 0.592], ["Si", 0.3352, 0.1719, 0.5917], ["Si", 0.4999, 0.5023, 0.5907], ["Si", 0.6651, 0.8402, 0.5913], ["Si", 0.5008, 0.0059, 0.5913], ["Si", 0.6672, 0.343, 0.59], ["Si", 0.8355, 0.6685, 0.5855], ["Si", 0.8292, 0.1726, 0.591], ["C", 0.1676, 0.67, 0.5775], ["C", 0.332, 0.0024, 0.5779], ["C", 0.1645, 0.1678, 0.5785], ["C", 0.3323, 0.5016, 0.5775], ["C", 0.4981, 0.8359, 0.5776], ["C", 0.499, 0.3372, 0.5765], ["C", 0.6668, 0.6716, 0.5771], ["C", 0.833, 0.0045, 0.578], ["C", 0.6646, 0.1726, 0.5768], ["C", 0.8346, 0.5027, 0.5751], ["C", 0.0027, 0.8393, 0.5776], ["C", 0.9983, 0.3348, 0.5766], ["Si", 0.1674, 0.6676, 0.5368], ["Si", 0.333, 0.0002, 0.537], ["Si", 0.166, 0.1666, 0.5373], ["Si", 0.3328, 0.5, 0.5368], ["Si", 0.4994, 0.8337, 0.5368], ["Si", 0.4992, 0.3334, 0.5363], ["Si", 0.6666, 0.6675, 0.5361], ["Si", 0.8336, 0.0011, 0.537], ["Si", 0.6661, 0.1675, 0.5365], ["Si", 0.8335, 0.5, 0.5353], ["Si", 0.001, 0.8348, 0.5365], ["Si", 0.9998, 0.3332, 0.5364], ["C", 0.1667, 0.5, 0.5229], ["C", 0.3333, 0.8333, 0.5229], ["C", 0.1667, 1.0, 0.5229], ["C", 0.3333, 0.3333, 0.5229], ["C", 0.5, 0.6667, 0.5229], ["C", 0.5, 0.1667, 0.5229], ["C", 0.6667, 0.5, 0.5229], ["C", 0.8333, 0.8333, 0.5229], ["C", 0.6667, 1.0, 0.5229], ["C", 0.8333, 0.3333, 0.5229], ["C", 0.0, 0.6667, 0.5229], ["C", 0.0, 0.1667, 0.5229], ["Si", 0.1667, 0.5, 0.482], ["Si", 0.3333, 0.8333, 0.482], ["Si", 0.1667, 1.0, 0.482], ["Si", 0.3333, 0.3333, 0.482], ["Si", 0.5, 0.6667, 0.482], ["Si", 0.5, 0.1667, 0.482], ["Si", 0.6667, 0.5, 0.482], ["Si", 0.8333, 0.8333, 0.482], ["Si", 0.6667, 1.0, 0.482], ["Si", 0.8333, 0.3333, 0.482], ["Si", 0.0, 0.6667, 0.482], ["Si", 0.0, 0.1667, 0.482], ["C", 0.1667, 0.6667, 0.4685], ["C", 0.3333, 0.0, 0.4685], ["C", 0.1667, 0.1667, 0.4685], ["C", 0.3333, 0.5, 0.4685], ["C", 0.5, 0.8333, 0.4685], ["C", 0.5, 0.3333, 0.4685], ["C", 0.6667, 0.6667, 0.4685], ["C", 0.8333, 0.0, 0.4685], ["C", 0.6667, 0.1667, 0.4685], ["C", 0.8333, 0.5, 0.4685], ["C", 0.0, 0.8333, 0.4685], ["C", 0.0, 0.3333, 0.4685], ["Si", 0.1667, 0.6667, 0.4278], ["Si", 0.3333, 0.0, 0.4278], ["Si", 0.1667, 0.1667, 0.4278], ["Si", 0.3333, 0.5, 0.4278], ["Si", 0.5, 0.8333, 0.4278], ["Si", 0.5, 0.3333, 0.4278], ["Si", 0.6667, 0.6667, 0.4278], ["Si", 0.8333, 0.0, 0.4278], ["Si", 0.6667, 0.1667, 0.4278], ["Si", 0.8333, 0.5, 0.4278], ["Si", 0.0, 0.8333, 0.4278], ["Si", 0.0, 0.3333, 0.4278], ["C", 1.0, 0.5, 0.4143], ["C", 0.1667, 0.8333, 0.4143], ["C", 0.0, 0.0, 0.4143], ["C", 0.1667, 0.3333, 0.4143], ["C", 0.3333, 0.6667, 0.4143], ["C", 0.3333, 0.1667, 0.4143], ["C", 0.5, 0.5, 0.4143], ["C", 0.6667, 0.8333, 0.4143], ["C", 0.5, 1.0, 0.4143], ["C", 0.6667, 0.3333, 0.4143], ["C", 0.8333, 0.6667, 0.4143], ["C", 0.8333, 0.1667, 0.4143], ["Si", 1.0, 0.5, 0.3735], ["Si", 0.1667, 0.8333, 0.3735], ["Si", 0.0, 0.0, 0.3735], ["Si", 0.1667, 0.3333, 0.3735], ["Si", 0.3333, 0.6667, 0.3735], ["Si", 0.3333, 0.1667, 0.3735], ["Si", 0.5, 0.5, 0.3735], ["Si", 0.6667, 0.8333, 0.3735], ["Si", 0.5, 1.0, 0.3735], ["Si", 0.6667, 0.3333, 0.3735], ["Si", 0.8333, 0.6667, 0.3735], ["Si", 0.8333, 0.1667, 0.3735], ["C", 0.1667, 0.6667, 0.3599], ["C", 0.3333, 0.0, 0.3599], ["C", 0.1667, 0.1667, 0.3599], ["C", 0.3333, 0.5, 0.3599], ["C", 0.5, 0.8333, 0.3599], ["C", 0.5, 0.3333, 0.3599], ["C", 0.6667, 0.6667, 0.3599], ["C", 0.8333, 0.0, 0.3599], ["C", 0.6667, 0.1667, 0.3599], ["C", 0.8333, 0.5, 0.3599], ["C", 0.0, 0.8333, 0.3599], ["C", 0.0, 0.3333, 0.3599], ["H", 0.1667, 0.6667, 0.3369], ["H", 0.3333, 0.0, 0.3369], ["H", 0.1667, 0.1667, 0.3369], ["H", 0.3333, 0.5, 0.3369], ["H", 0.5, 0.8333, 0.3369], ["H", 0.5, 0.3333, 0.3369], ["H", 0.6667, 0.6667, 0.3369], ["H", 0.8333, 0.0, 0.3369], ["H", 0.6667, 0.1667, 0.3369], ["H", 0.8333, 0.5, 0.3369], ["H", 0.0, 0.8333, 0.3369], ["H", 0.0, 0.3333, 0.3369], ["Si", 0.9993, 0.5, 0.9985], ["Si", 0.1675, 0.8422, 0.0006], ["Si", 0.9971, 0.9986, 0.0066], ["Si", 0.1647, 0.3335, 0.9988], ["Si", 0.334, 0.6683, 0.9977], ["Si", 0.3341, 0.1695, 0.9998], ["Si", 0.5009, 0.5024, 0.999], ["Si", 0.672, 0.8318, 0.9996], ["Si", 0.4981, 0.0019, 0.9992], ["Si", 0.6669, 0.3355, 0.9975], ["Si", 0.8361, 0.6677, 0.9995], ["Si", 0.8328, 0.1643, 1.0], ["C", 0.1674, 0.67, 0.012], ["C", 0.3348, 0.0042, 0.0142], ["C", 0.1669, 0.1689, 0.014], ["C", 0.332, 0.5009, 0.0124], ["C", 0.5018, 0.8339, 0.012], ["C", 0.5012, 0.3356, 0.0128], ["C", 0.6683, 0.6655, 0.0136], ["C", 0.8308, 0.9997, 0.0152], ["C", 0.6666, 0.1685, 0.0125], ["C", 0.8335, 0.4996, 0.0128], ["C", 0.9986, 0.8321, 0.0153], ["C", 0.9997, 0.3338, 0.013], ["Si", 0.167, 0.6671, 0.0534], ["Si", 0.3341, 0.0009, 0.0544], ["Si", 0.167, 0.1675, 0.0548], ["Si", 0.333, 0.5004, 0.0536], ["Si", 0.5, 0.833, 0.0534], ["Si", 0.5008, 0.3339, 0.0537], ["Si", 0.6667, 0.6661, 0.054], ["Si", 0.8325, 0.9998, 0.0553], ["Si", 0.6665, 0.1675, 0.0536], ["Si", 0.833, 0.4994, 0.0536], ["Si", 0.9995, 0.8326, 0.0554], ["Si", 0.0001, 0.3339, 0.0538], ["C", 0.1667, 0.5, 0.0677], ["C", 0.3333, 0.8333, 0.0677], ["C", 0.1667, 1.0, 0.0677], ["C", 0.3333, 0.3333, 0.0677], ["C", 0.5, 0.6667, 0.0677], ["C", 0.5, 0.1667, 0.0677], ["C", 0.6667, 0.5, 0.0677], ["C", 0.8333, 0.8333, 0.0677], ["C", 0.6667, 1.0, 0.0677], ["C", 0.8333, 0.3333, 0.0677], ["C", 0.0, 0.6667, 0.0677], ["C", 0.0, 0.1667, 0.0677], ["Si", 0.1667, 0.5, 0.1085], ["Si", 0.3333, 0.8333, 0.1085], ["Si", 0.1667, 1.0, 0.1085], ["Si", 0.3333, 0.3333, 0.1085], ["Si", 0.5, 0.6667, 0.1085], ["Si", 0.5, 0.1667, 0.1085], ["Si", 0.6667, 0.5, 0.1085], ["Si", 0.8333, 0.8333, 0.1085], ["Si", 0.6667, 1.0, 0.1085], ["Si", 0.8333, 0.3333, 0.1085], ["Si", 0.0, 0.6667, 0.1085], ["Si", 0.0, 0.1667, 0.1085], ["C", 0.1667, 0.6667, 0.1221], ["C", 0.3333, 0.0, 0.1221], ["C", 0.1667, 0.1667, 0.1221], ["C", 0.3333, 0.5, 0.1221], ["C", 0.5, 0.8333, 0.1221], ["C", 0.5, 0.3333, 0.1221], ["C", 0.6667, 0.6667, 0.1221], ["C", 0.8333, 0.0, 0.1221], ["C", 0.6667, 0.1667, 0.1221], ["C", 0.8333, 0.5, 0.1221], ["C", 0.0, 0.8333, 0.1221], ["C", 0.0, 0.3333, 0.1221], ["Si", 0.1667, 0.6667, 0.1628], ["Si", 0.3333, 0.0, 0.1628], ["Si", 0.1667, 0.1667, 0.1628], ["Si", 0.3333, 0.5, 0.1628], ["Si", 0.5, 0.8333, 0.1628], ["Si", 0.5, 0.3333, 0.1628], ["Si", 0.6667, 0.6667, 0.1628], ["Si", 0.8333, 0.0, 0.1628], ["Si", 0.6667, 0.1667, 0.1628], ["Si", 0.8333, 0.5, 0.1628], ["Si", 0.0, 0.8333, 0.1628], ["Si", 0.0, 0.3333, 0.1628], ["C", 1.0, 0.5, 0.1762], ["C", 0.1667, 0.8333, 0.1762], ["C", 0.0, 0.0, 0.1762], ["C", 0.1667, 0.3333, 0.1762], ["C", 0.3333, 0.6667, 0.1762], ["C", 0.3333, 0.1667, 0.1762], ["C", 0.5, 0.5, 0.1762], ["C", 0.6667, 0.8333, 0.1762], ["C", 0.5, 1.0, 0.1762], ["C", 0.6667, 0.3333, 0.1762], ["C", 0.8333, 0.6667, 0.1762], ["C", 0.8333, 0.1667, 0.1762], ["Si", 1.0, 0.5, 0.217], ["Si", 0.1667, 0.8333, 0.217], ["Si", 0.0, 0.0, 0.217], ["Si", 0.1667, 0.3333, 0.217], ["Si", 0.3333, 0.6667, 0.217], ["Si", 0.3333, 0.1667, 0.217], ["Si", 0.5, 0.5, 0.217], ["Si", 0.6667, 0.8333, 0.217], ["Si", 0.5, 1.0, 0.217], ["Si", 0.6667, 0.3333, 0.217], ["Si", 0.8333, 0.6667, 0.217], ["Si", 0.8333, 0.1667, 0.217], ["C", 0.1667, 0.6667, 0.2306], ["C", 0.3333, 0.0, 0.2306], ["C", 0.1667, 0.1667, 0.2306], ["C", 0.3333, 0.5, 0.2306], ["C", 0.5, 0.8333, 0.2306], ["C", 0.5, 0.3333, 0.2306], ["C", 0.6667, 0.6667, 0.2306], ["C", 0.8333, 0.0, 0.2306], ["C", 0.6667, 0.1667, 0.2306], ["C", 0.8333, 0.5, 0.2306], ["C", 0.0, 0.8333, 0.2306], ["C", 0.0, 0.3333, 0.2306], ["H", 0.1667, 0.6667, 0.2537], ["H", 0.3333, 0.0, 0.2537], ["H", 0.1667, 0.1667, 0.2537], ["H", 0.3333, 0.5, 0.2537], ["H", 0.5, 0.8333, 0.2537], ["H", 0.5, 0.3333, 0.2537], ["H", 0.6667, 0.6667, 0.2537], ["H", 0.8333, 0.0, 0.2537], ["H", 0.6667, 0.1667, 0.2537], ["H", 0.8333, 0.5, 0.2537], ["H", 0.0, 0.8333, 0.2537], ["H", 0.0, 0.3333, 0.2537], ["La", 0.4628, 0.1551, 0.9271], ["O", 0.4565, 0.1373, 0.87], ["O", 0.5672, 0.6394, 0.6793], ["O", 0.7129, 0.9508, 0.7796], ["La", 0.1859, 0.0807, 0.8017], ["O", 0.213, 0.025, 0.9132], ["La", 0.6434, 0.0925, 0.862], ["O", 0.2111, 0.2739, 0.6809], ["O", 0.6648, 0.3397, 0.9619], ["La", 0.1779, 0.2444, 0.7295], ["O", 0.431, 0.3678, 0.9097], ["O", 0.7765, 0.5477, 0.7535], ["O", 0.6774, 0.374, 0.6242], ["O", 0.9206, 0.2785, 0.8493], ["O", 0.9452, 0.9976, 0.8144], ["O", 0.331, 0.6623, 0.6273], ["Sm", 0.3027, 0.664, 0.7319], ["La", 0.6411, 0.2264, 0.6599], ["O", 0.8378, 0.5666, 0.8203], ["La", 0.8584, 0.3879, 0.7288], ["O", 0.1606, 0.7036, 0.842], ["O", 0.9389, 0.7361, 0.6818], ["O", 0.2816, 0.6208, 0.6848], ["O", 0.6005, 0.3329, 0.7067], ["La", 0.6718, 0.362, 0.7909], ["O", 0.4936, 0.4098, 0.8089], ["O", 0.0312, 0.8473, 0.7773], ["O", 0.4794, 0.8817, 0.7321], ["La", 0.6925, 0.5446, 0.9302], ["Sm", 0.3294, 0.4827, 0.932], ["Sm", 0.3409, 0.4813, 0.6559], ["O", 0.1565, 0.3392, 0.6266], ["O", 0.5033, 0.51, 0.9639], ["O", 0.0027, 0.7164, 0.8945], ["O", 0.1756, 0.0252, 0.7185], ["O", 0.1534, 0.2612, 0.7827], ["La", 0.4936, 0.9361, 0.7918], ["La", 0.0777, 0.6216, 0.6632], ["O", 0.5096, 0.0124, 0.6261], ["La", 0.0634, 0.6482, 0.7911], ["O", 0.1587, 0.8309, 0.6279], ["La", 0.6062, 0.5532, 0.7222], ["La", 0.4443, 0.0915, 0.7278], ["O", 0.5132, 0.5155, 0.6256], ["O", 0.3061, 0.4723, 0.8477], ["O", 0.9336, 0.4071, 0.7803], ["Sm", 0.7288, 0.9949, 0.7307], ["O", 0.4816, 0.6668, 0.9042], ["La", 0.2062, 0.9298, 0.8709], ["La", 0.9315, 0.5249, 0.8631], ["O", 0.9029, 0.3769, 0.6799], ["La", 0.9556, 0.1955, 0.6637], ["O", 0.678, 0.1726, 0.7491], ["La", 0.5602, 0.8736, 0.9331], ["La", 0.8019, 0.7944, 0.7912], ["La", 0.0786, 0.0694, 0.9432], ["Sm", 0.1047, 0.2882, 0.8697], ["La", 0.3346, 0.4878, 0.7968], ["O", 0.3348, 0.6674, 0.9619], ["O", 0.4859, 0.0018, 0.9644], ["O", 0.1475, 0.4887, 0.8992], ["O", 0.6965, 0.8355, 0.9653], ["O", 0.8356, 0.1458, 0.9656], ["O", 0.8186, 0.1788, 0.6256], ["O", 0.0031, 0.1708, 0.9089], ["O", 0.8521, 0.6752, 0.9648], ["O", 0.6659, 0.166, 0.814], ["La", 0.8939, 0.1857, 0.7986], ["O", 0.9889, 0.9904, 0.6289], ["O", 0.7421, 0.4066, 0.8977], ["Sm", 0.3426, 0.6817, 0.8686], ["O", 0.1606, 0.3207, 0.9636], ["O", 0.3025, 0.6811, 0.7812], ["O", 0.0882, 0.6528, 0.7337], ["O", 0.5079, 0.8635, 0.8405], ["O", 0.3754, 0.4974, 0.7424], ["La", 0.2033, 0.0296, 0.6613], ["O", 0.321, 0.1715, 0.9651], ["O", 0.9503, 0.1972, 0.7257], ["O", 0.9988, 0.4954, 0.9633], ["O", 0.3444, 0.1791, 0.6266], ["O", 0.3387, 0.8436, 0.8999], ["O", 0.3859, 0.0799, 0.7789], ["O", 0.6614, 0.1018, 0.9115], ["O", 0.6635, 0.8378, 0.6265], ["La", 0.1396, 0.7096, 0.9328], ["O", 0.1586, 0.8665, 0.9666], ["Sm", 0.9945, 0.8031, 0.7281], ["La", 0.7553, 0.7046, 0.6477], ["La", 0.4951, 0.8537, 0.6626], ["O", 0.2181, 0.1667, 0.8505], ["O", 0.7883, 0.8129, 0.7364], ["O", 0.9886, 0.5009, 0.624], ["La", 0.4555, 0.3507, 0.8605], ["La", 0.8841, 0.2969, 0.9286], ["O", 0.7108, 0.0383, 0.6836], ["O", 0.405, 0.0183, 0.6796]]}, "structure_after_r2scan": {"lattice_angstrom": [[9.228, 5.328, 0.0], [-9.228, 5.328, 0.0], [0.0, 0.0, 46.403]], "sites_fractional": [["Si", 0.9993, 0.5008, 0.5893], ["Si", 0.1682, 0.8307, 0.5926], ["Si", 0.999, 0.0025, 0.5933], ["Si", 0.1616, 0.3327, 0.5913], ["Si", 0.3322, 0.6644, 0.5918], ["Si", 0.3352, 0.1695, 0.5918], ["Si", 0.4979, 0.4976, 0.5894], ["Si", 0.6676, 0.8371, 0.5917], ["Si", 0.5016, 0.0022, 0.5913], ["Si", 0.666, 0.3413, 0.5904], ["Si", 0.8359, 0.6678, 0.58], ["Si", 0.8301, 0.1706, 0.591], ["C", 0.1678, 0.6674, 0.5772], ["C", 0.3323, 0.9998, 0.5782], ["C", 0.1654, 0.1663, 0.5783], ["C", 0.3315, 0.4988, 0.5772], ["C", 0.4999, 0.8331, 0.5778], ["C", 0.4987, 0.3338, 0.5762], ["C", 0.6672, 0.6686, 0.5768], ["C", 0.8337, 0.0025, 0.5782], ["C", 0.6653, 0.1715, 0.5772], ["C", 0.8336, 0.5006, 0.5749], ["C", 0.0027, 0.8369, 0.578], ["C", 0.998, 0.3337, 0.5766], ["Si", 0.168, 0.6672, 0.5367], ["Si", 0.3334, 0.9997, 0.5373], ["Si", 0.1661, 0.1667, 0.5373], ["Si", 0.3321, 0.499, 0.5367], ["Si", 0.4999, 0.8336, 0.537], ["Si", 0.4987, 0.3321, 0.5362], ["Si", 0.6658, 0.667, 0.5353], ["Si", 0.8336, 0.0012, 0.5372], ["Si", 0.6658, 0.1673, 0.5367], ["Si", 0.8331, 0.4987, 0.5347], ["Si", 0.0019, 0.8353, 0.5358], ["Si", 0.0, 0.3331, 0.5364], ["C", 0.1667, 0.5, 0.5229], ["C", 0.3333, 0.8333, 0.5229], ["C", 0.1667, 1.0, 0.5229], ["C", 0.3333, 0.3333, 0.5229], ["C", 0.5, 0.6667, 0.5229], ["C", 0.5, 0.1667, 0.5229], ["C", 0.6667, 0.5, 0.5229], ["C", 0.8333, 0.8333, 0.5229], ["C", 0.6667, 1.0, 0.5229], ["C", 0.8333, 0.3333, 0.5229], ["C", 0.0, 0.6667, 0.5229], ["C", 0.0, 0.1667, 0.5229], ["Si", 0.1667, 0.5, 0.482], ["Si", 0.3333, 0.8333, 0.482], ["Si", 0.1667, 1.0, 0.482], ["Si", 0.3333, 0.3333, 0.482], ["Si", 0.5, 0.6667, 0.482], ["Si", 0.5, 0.1667, 0.482], ["Si", 0.6667, 0.5, 0.482], ["Si", 0.8333, 0.8333, 0.482], ["Si", 0.6667, 1.0, 0.482], ["Si", 0.8333, 0.3333, 0.482], ["Si", 0.0, 0.6667, 0.482], ["Si", 0.0, 0.1667, 0.482], ["C", 0.1667, 0.6667, 0.4685], ["C", 0.3333, 0.0, 0.4685], ["C", 0.1667, 0.1667, 0.4685], ["C", 0.3333, 0.5, 0.4685], ["C", 0.5, 0.8333, 0.4685], ["C", 0.5, 0.3333, 0.4685], ["C", 0.6667, 0.6667, 0.4685], ["C", 0.8333, 0.0, 0.4685], ["C", 0.6667, 0.1667, 0.4685], ["C", 0.8333, 0.5, 0.4685], ["C", 0.0, 0.8333, 0.4685], ["C", 0.0, 0.3333, 0.4685], ["Si", 0.1667, 0.6667, 0.4278], ["Si", 0.3333, 0.0, 0.4278], ["Si", 0.1667, 0.1667, 0.4278], ["Si", 0.3333, 0.5, 0.4278], ["Si", 0.5, 0.8333, 0.4278], ["Si", 0.5, 0.3333, 0.4278], ["Si", 0.6667, 0.6667, 0.4278], ["Si", 0.8333, 0.0, 0.4278], ["Si", 0.6667, 0.1667, 0.4278], ["Si", 0.8333, 0.5, 0.4278], ["Si", 0.0, 0.8333, 0.4278], ["Si", 0.0, 0.3333, 0.4278], ["C", 1.0, 0.5, 0.4143], ["C", 0.1667, 0.8333, 0.4143], ["C", 0.0, 0.0, 0.4143], ["C", 0.1667, 0.3333, 0.4143], ["C", 0.3333, 0.6667, 0.4143], ["C", 0.3333, 0.1667, 0.4143], ["C", 0.5, 0.5, 0.4143], ["C", 0.6667, 0.8333, 0.4143], ["C", 0.5, 1.0, 0.4143], ["C", 0.6667, 0.3333, 0.4143], ["C", 0.8333, 0.6667, 0.4143], ["C", 0.8333, 0.1667, 0.4143], ["Si", 1.0, 0.5, 0.3735], ["Si", 0.1667, 0.8333, 0.3735], ["Si", 0.0, 0.0, 0.3735], ["Si", 0.1667, 0.3333, 0.3735], ["Si", 0.3333, 0.6667, 0.3735], ["Si", 0.3333, 0.1667, 0.3735], ["Si", 0.5, 0.5, 0.3735], ["Si", 0.6667, 0.8333, 0.3735], ["Si", 0.5, 1.0, 0.3735], ["Si", 0.6667, 0.3333, 0.3735], ["Si", 0.8333, 0.6667, 0.3735], ["Si", 0.8333, 0.1667, 0.3735], ["C", 0.1667, 0.6667, 0.3599], ["C", 0.3333, 0.0, 0.3599], ["C", 0.1667, 0.1667, 0.3599], ["C", 0.3333, 0.5, 0.3599], ["C", 0.5, 0.8333, 0.3599], ["C", 0.5, 0.3333, 0.3599], ["C", 0.6667, 0.6667, 0.3599], ["C", 0.8333, 0.0, 0.3599], ["C", 0.6667, 0.1667, 0.3599], ["C", 0.8333, 0.5, 0.3599], ["C", 0.0, 0.8333, 0.3599], ["C", 0.0, 0.3333, 0.3599], ["H", 0.1667, 0.6667, 0.3369], ["H", 0.3333, 0.0, 0.3369], ["H", 0.1667, 0.1667, 0.3369], ["H", 0.3333, 0.5, 0.3369], ["H", 0.5, 0.8333, 0.3369], ["H", 0.5, 0.3333, 0.3369], ["H", 0.6667, 0.6667, 0.3369], ["H", 0.8333, 0.0, 0.3369], ["H", 0.6667, 0.1667, 0.3369], ["H", 0.8333, 0.5, 0.3369], ["H", 0.0, 0.8333, 0.3369], ["H", 0.0, 0.3333, 0.3369], ["Si", 0.9994, 0.4978, 0.9984], ["Si", 0.1688, 0.8393, 0.0012], ["Si", 0.9975, 0.9975, 0.0111], ["Si", 0.1626, 0.3307, 0.9993], ["Si", 0.3352, 0.6655, 0.9978], ["Si", 0.3371, 0.1673, 0.9999], ["Si", 0.5016, 0.4993, 0.9992], ["Si", 0.6726, 0.8285, 0.9999], ["Si", 0.4988, 0.9991, 0.9992], ["Si", 0.6677, 0.334, 0.9973], ["Si", 0.8347, 0.6649, 0.9991], ["Si", 0.8328, 0.1628, 0.0006], ["C", 0.168, 0.6677, 0.012], ["C", 0.3357, 0.0017, 0.0143], ["C", 0.1672, 0.1658, 0.0138], ["C", 0.3323, 0.4978, 0.0124], ["C", 0.5028, 0.8319, 0.0121], ["C", 0.5019, 0.3335, 0.013], ["C", 0.6681, 0.6629, 0.0138], ["C", 0.8313, 0.9976, 0.0156], ["C", 0.6666, 0.1666, 0.0125], ["C", 0.8342, 0.4986, 0.0125], ["C", 0.9984, 0.8308, 0.015], ["C", 0.9992, 0.3322, 0.0135], ["Si", 0.1674, 0.6666, 0.0533], ["Si", 0.3348, 0.0006, 0.0543], ["Si", 0.1678, 0.1676, 0.0553], ["Si", 0.333, 0.5002, 0.0534], ["Si", 0.5, 0.8324, 0.0533], ["Si", 0.5013, 0.3334, 0.0536], ["Si", 0.6662, 0.665, 0.054], ["Si", 0.8317, 0.9994, 0.0559], ["Si", 0.6665, 0.1675, 0.0534], ["Si", 0.8326, 0.4988, 0.0534], ["Si", 0.9991, 0.8315, 0.0557], ["Si", 0.9998, 0.3341, 0.0539], ["C", 0.1667, 0.5, 0.0677], ["C", 0.3333, 0.8333, 0.0677], ["C", 0.1667, 1.0, 0.0677], ["C", 0.3333, 0.3333, 0.0677], ["C", 0.5, 0.6667, 0.0677], ["C", 0.5, 0.1667, 0.0677], ["C", 0.6667, 0.5, 0.0677], ["C", 0.8333, 0.8333, 0.0677], ["C", 0.6667, 1.0, 0.0677], ["C", 0.8333, 0.3333, 0.0677], ["C", 0.0, 0.6667, 0.0677], ["C", 0.0, 0.1667, 0.0677], ["Si", 0.1667, 0.5, 0.1085], ["Si", 0.3333, 0.8333, 0.1085], ["Si", 0.1667, 1.0, 0.1085], ["Si", 0.3333, 0.3333, 0.1085], ["Si", 0.5, 0.6667, 0.1085], ["Si", 0.5, 0.1667, 0.1085], ["Si", 0.6667, 0.5, 0.1085], ["Si", 0.8333, 0.8333, 0.1085], ["Si", 0.6667, 1.0, 0.1085], ["Si", 0.8333, 0.3333, 0.1085], ["Si", 0.0, 0.6667, 0.1085], ["Si", 0.0, 0.1667, 0.1085], ["C", 0.1667, 0.6667, 0.1221], ["C", 0.3333, 0.0, 0.1221], ["C", 0.1667, 0.1667, 0.1221], ["C", 0.3333, 0.5, 0.1221], ["C", 0.5, 0.8333, 0.1221], ["C", 0.5, 0.3333, 0.1221], ["C", 0.6667, 0.6667, 0.1221], ["C", 0.8333, 0.0, 0.1221], ["C", 0.6667, 0.1667, 0.1221], ["C", 0.8333, 0.5, 0.1221], ["C", 0.0, 0.8333, 0.1221], ["C", 0.0, 0.3333, 0.1221], ["Si", 0.1667, 0.6667, 0.1628], ["Si", 0.3333, 0.0, 0.1628], ["Si", 0.1667, 0.1667, 0.1628], ["Si", 0.3333, 0.5, 0.1628], ["Si", 0.5, 0.8333, 0.1628], ["Si", 0.5, 0.3333, 0.1628], ["Si", 0.6667, 0.6667, 0.1628], ["Si", 0.8333, 0.0, 0.1628], ["Si", 0.6667, 0.1667, 0.1628], ["Si", 0.8333, 0.5, 0.1628], ["Si", 0.0, 0.8333, 0.1628], ["Si", 0.0, 0.3333, 0.1628], ["C", 1.0, 0.5, 0.1762], ["C", 0.1667, 0.8333, 0.1762], ["C", 0.0, 0.0, 0.1762], ["C", 0.1667, 0.3333, 0.1762], ["C", 0.3333, 0.6667, 0.1762], ["C", 0.3333, 0.1667, 0.1762], ["C", 0.5, 0.5, 0.1762], ["C", 0.6667, 0.8333, 0.1762], ["C", 0.5, 1.0, 0.1762], ["C", 0.6667, 0.3333, 0.1762], ["C", 0.8333, 0.6667, 0.1762], ["C", 0.8333, 0.1667, 0.1762], ["Si", 1.0, 0.5, 0.217], ["Si", 0.1667, 0.8333, 0.217], ["Si", 0.0, 0.0, 0.217], ["Si", 0.1667, 0.3333, 0.217], ["Si", 0.3333, 0.6667, 0.217], ["Si", 0.3333, 0.1667, 0.217], ["Si", 0.5, 0.5, 0.217], ["Si", 0.6667, 0.8333, 0.217], ["Si", 0.5, 1.0, 0.217], ["Si", 0.6667, 0.3333, 0.217], ["Si", 0.8333, 0.6667, 0.217], ["Si", 0.8333, 0.1667, 0.217], ["C", 0.1667, 0.6667, 0.2306], ["C", 0.3333, 0.0, 0.2306], ["C", 0.1667, 0.1667, 0.2306], ["C", 0.3333, 0.5, 0.2306], ["C", 0.5, 0.8333, 0.2306], ["C", 0.5, 0.3333, 0.2306], ["C", 0.6667, 0.6667, 0.2306], ["C", 0.8333, 0.0, 0.2306], ["C", 0.6667, 0.1667, 0.2306], ["C", 0.8333, 0.5, 0.2306], ["C", 0.0, 0.8333, 0.2306], ["C", 0.0, 0.3333, 0.2306], ["H", 0.1667, 0.6667, 0.2537], ["H", 0.3333, 0.0, 0.2537], ["H", 0.1667, 0.1667, 0.2537], ["H", 0.3333, 0.5, 0.2537], ["H", 0.5, 0.8333, 0.2537], ["H", 0.5, 0.3333, 0.2537], ["H", 0.6667, 0.6667, 0.2537], ["H", 0.8333, 0.0, 0.2537], ["H", 0.6667, 0.1667, 0.2537], ["H", 0.8333, 0.5, 0.2537], ["H", 0.0, 0.8333, 0.2537], ["H", 0.0, 0.3333, 0.2537], ["La", 0.4804, 0.1559, 0.9269], ["O", 0.474, 0.1253, 0.8717], ["O", 0.5811, 0.6165, 0.6793], ["O", 0.7125, 0.9139, 0.7811], ["La", 0.1837, 0.0393, 0.8012], ["O", 0.222, 0.006, 0.9144], ["La", 0.6592, 0.0767, 0.8629], ["O", 0.2063, 0.2381, 0.6805], ["O", 0.6655, 0.3386, 0.9618], ["La", 0.1821, 0.2114, 0.7299], ["O", 0.4273, 0.349, 0.9078], ["O", 0.791, 0.516, 0.7529], ["O", 0.6785, 0.3769, 0.6247], ["O", 0.9287, 0.2473, 0.8504], ["O", 0.9441, 0.958, 0.8164], ["O", 0.328, 0.6538, 0.627], ["Sm", 0.3101, 0.6303, 0.7321], ["La", 0.6522, 0.2139, 0.6589], ["O", 0.8519, 0.5337, 0.8209], ["La", 0.8694, 0.3542, 0.7286], ["O", 0.1709, 0.6927, 0.8426], ["O", 0.9269, 0.6957, 0.6813], ["O", 0.2919, 0.6039, 0.6838], ["O", 0.6101, 0.3051, 0.706], ["La", 0.6812, 0.3368, 0.7908], ["O", 0.5495, 0.4514, 0.8076], ["O", 0.0335, 0.808, 0.7787], ["O", 0.4812, 0.8559, 0.7321], ["La", 0.6935, 0.5477, 0.9292], ["Sm", 0.3261, 0.4629, 0.9318], ["Sm", 0.3404, 0.4537, 0.6564], ["O", 0.1506, 0.3325, 0.6263], ["O", 0.5069, 0.5045, 0.9641], ["O", 0.0132, 0.7045, 0.8953], ["O", 0.1824, 0.9964, 0.7189], ["O", 0.1568, 0.225, 0.7832], ["La", 0.5011, 0.9138, 0.7927], ["La", 0.083, 0.601, 0.663], ["O", 0.5126, 0.0051, 0.6261], ["La", 0.07, 0.6131, 0.7923], ["O", 0.1575, 0.8226, 0.6277], ["La", 0.6181, 0.523, 0.7223], ["La", 0.4528, 0.066, 0.7274], ["O", 0.5133, 0.5095, 0.6241], ["O", 0.3267, 0.451, 0.8481], ["O", 0.9455, 0.3734, 0.7803], ["Sm", 0.7322, 0.9605, 0.7307], ["O", 0.5059, 0.6573, 0.9057], ["La", 0.2249, 0.9179, 0.871], ["La", 0.9445, 0.5107, 0.8651], ["O", 0.917, 0.3578, 0.679], ["La", 0.9557, 0.1646, 0.6627], ["O", 0.6848, 0.1421, 0.7504], ["La", 0.5641, 0.8663, 0.9339], ["La", 0.798, 0.7498, 0.7934], ["La", 0.0903, 0.0451, 0.9448], ["Sm", 0.1234, 0.2589, 0.8691], ["La", 0.3455, 0.456, 0.7968], ["O", 0.3376, 0.6623, 0.9621], ["O", 0.4854, 0.9955, 0.9643], ["O", 0.1498, 0.4759, 0.8988], ["O", 0.7013, 0.8316, 0.9658], ["O", 0.8352, 0.1373, 0.9666], ["O", 0.8211, 0.1742, 0.6258], ["O", 0.0324, 0.1631, 0.9115], ["O", 0.8527, 0.6753, 0.9644], ["O", 0.6732, 0.1432, 0.8146], ["La", 0.897, 0.1508, 0.7996], ["O", 0.998, 0.9926, 0.6288], ["O", 0.7291, 0.4076, 0.8942], ["Sm", 0.3579, 0.6653, 0.8684], ["O", 0.1521, 0.3112, 0.9644], ["O", 0.3147, 0.6523, 0.783], ["O", 0.0923, 0.6152, 0.7329], ["O", 0.5198, 0.8532, 0.8411], ["O", 0.3834, 0.4586, 0.7421], ["La", 0.2122, 0.0153, 0.6607], ["O", 0.3257, 0.1694, 0.9652], ["O", 0.9557, 0.166, 0.7249], ["O", 0.0019, 0.4911, 0.9632], ["O", 0.3451, 0.1789, 0.6268], ["O", 0.3534, 0.8298, 0.9011], ["O", 0.4003, 0.0718, 0.7791], ["O", 0.6817, 0.1008, 0.9123], ["O", 0.6705, 0.8229, 0.6268], ["La", 0.1516, 0.7081, 0.9336], ["O", 0.156, 0.8616, 0.9672], ["Sm", 0.9965, 0.7669, 0.7287], ["La", 0.7481, 0.6629, 0.6463], ["La", 0.4973, 0.8364, 0.6614], ["O", 0.2429, 0.1447, 0.848], ["O", 0.7855, 0.7729, 0.7382], ["O", 0.9778, 0.5018, 0.6233], ["La", 0.4883, 0.3436, 0.8606], ["La", 0.9106, 0.2862, 0.9299], ["O", 0.7119, 0.0214, 0.683], ["O", 0.4092, 0.9975, 0.6791]]}, "definitions": "The barrier for holes is the channel's valence edge less the insulator's, and that for electrons is the insulator's conduction edge less the channel's. By our own rule, the glass's valence edge passes over one filled level for every 20 anions, which in oxides usually puts it 0.2 to 0.7 eV under the highest, and with nitrogen can put it further. Its conduction edge passes over up to as many empty levels that are spread over fewer than ten atoms.", "notes_on_the_results": {"caveats": ["Half or more of this design's stacks partly crystallised, so its mean barriers aren't those of a wholly amorphous insulator."]}, "run_times": ["r²SCAN and HSE06 on the channel's crystal in our DFT code (8 atoms): 8 s on 16 vCPUs (Intel Xeon).", "melt, quench and vibrations of the glass with PET-MAD, 6 runs (90 atoms): 1,674 to 1,742 s each on 4 vCPUs (AMD EPYC).", "r²SCAN relaxation of the glass in our DFT code, 6 runs (90 atoms): 443 to 1,576 s each on 16 vCPUs (AMD EPYC, Intel Xeon).", "levels of the glass in our DFT code, once with HSE06 and twice with dielectric-dependent PBE0, 6 runs (90 atoms): 306 to 807 s each on 16 vCPUs (AMD EPYC, Intel Xeon).", "melt and quench of the insulator on the channel with PET-MAD, 10 runs (265 atoms): 685 to 6,556 s each on 16 vCPUs (AMD EPYC, Intel Xeon).", "r²SCAN relaxation of the stack in our DFT code, 10 runs (361 atoms): 287 to 1,884 s each on 16 vCPUs (AMD EPYC, Intel Xeon)."]}